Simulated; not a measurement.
{"property": "how strain changes a hop's barrier", "host": "rhombohedral LaAlO3", "formula": "LaAlO3", "defect": "an interstitial S", "symbol": "S_i", "method": "Plane-wave PAW DFT, in a supercell of 160 sites with one k-point away from Γ, Gaussian smearing of 0.01 eV and no symmetry, at 0 K and without vibrations, dispersion or spin–orbit coupling. The starts are the lowest form and the highest saddle of the lowest path for long-range travel that a search with elastic bands had found in r²SCAN, without strain and with an older build. r²SCAN relaxed the atoms to 0.005 eV/Å without strain, and to 0.01 at each strain of the series. The saddle, to twice those forces, came from a minimum-mode search that tested its curvature and order once but not its ends, and was mostly followed by relaxations across that mode and our own Newton steps along it. HSE06 and PBEsol each moved the atoms again, without strain. Each method has its own lattice and elastic constants, and its cutoff's middle is 570 eV in r²SCAN, 510 eV in HSE06 and 510 eV in PBEsol. Each relaxed cell was searched for lower electronic states. A strained one starts from the unstrained structure and magnetic order, so another form may come lower under strain. Dipoles come from the stress less the perfect supercell's, averaged over the defect's own symmetry. Charged formation energies have Kumagai and Oba's correction, with r²SCAN's static permittivity and its slope in the strain. Their dipoles take the band edge's own slope, in place of the program's estimated offset. A barrier is a plain difference of energies.", "known_error": "This kind missed its check against measurements. The main methods missed five measured migration volumes, all small, by 93% of their mean size on average. Only one was in a host with a gap, germanium, where r²SCAN has the right sign but over twice the size. No saddle's anisotropy was checked. A migration volume can depend on the supercell's size, mostly in oxides and Ge. In r²SCAN a larger supercell changed 13 of 77 migration volumes by over 10% and 0.5 Å³, with a median of 19% among those. Ten of them were among the 32 in oxides, and two among the five in Ge.", "definitions": "Strain and stress are positive in tension. The conventional cell's a lies along x and its b in the plane of x and y, and tensors are listed as xx, yy, zz, yz, xz and xy. The elastic dipole is minus the formation energy's slope in the strain, with the atoms' chemical potentials fixed. The relaxation volume is that energy's slope in the pressure, where 1 Å³ is 6.24 meV/GPa. It's the crystal's change of volume at a fixed number of sites. An atom's listed neighbours are only its nearest, and may leave out bonds that are over about a tenth longer. A charged defect's values depend on where its electrons go, and have the Fermi level tied to the valence band's top unless they name the conduction band. Where a strain splits either edge, dipoles and slopes take its mean. The barrier is the saddle's energy over the lowest form's, which needn't lie beside it, and leaves out the defect's formation. The migration dipole is the saddle's less the mean over the lowest form's orientations, and a positive migration volume means that pressure raises the barrier. Under biaxial strain the crystal is a film on the named plane with a free face, and under uniaxial stress a bar along the named direction with free sides, both by linear elasticity. Slopes are for the printed orientation under each equivalent plane or direction. The series takes at each sign the one that lowers the energy most, as if the defect could turn, and does so for the form and the saddle separately, so it gives the easiest copy of this hop, which needn't be enough for long-range travel. The barrier's slopes hold only while a strain splits the lowest form's orientations by less than kT.", "notes": ["This host's stress is far from linear in a strain of 1%, so its elastic constants, and the volumes and slopes that rest on them, are rough.", "In its lowest form the added S has taken a site of O, and the lattice nearby has made room for the O that it ousted.", "Another form lay within 0.15 eV of the lowest, and could fall below it under strain.", "This charge needn't be the stable one at a given Fermi level.", "At a biaxial strain of -2% in r²SCAN, the lowest form may have changed its form, as an atom moved 0.16 Å and its energy is 82 meV higher than the stresses account for.", "At a uniaxial strain of +1% in r²SCAN, the lowest form may have changed its form, as an atom moved 0.24 Å and its energy is 25 meV higher than the stresses account for.", "The test that the saddle is of first order didn't settle.", "At a uniaxial strain of +1% in r²SCAN, the saddle may have changed its form, as its energy is 19 meV higher than the stresses account for.", "The series has no value for the saddle at a biaxial strain of -2% and a biaxial strain of -1%, since the whole supercell distorted, so the strained host may not be stable around it."], "host_crystal": {"space_group": "R-3c", "a_b_c_Å": {"r²SCAN": [5.369, 5.369, 13.111], "HSE06": [5.359, 5.359, 13.07], "PBEsol": [5.354, 5.354, 13.05]}, "volume_per_atom_Å3": {"r²SCAN": 10.91, "HSE06": 10.83, "PBEsol": 10.8}, "bulk_modulus_GPa": {"r²SCAN": 200, "HSE06": 200, "PBEsol": 195}, "elastic_constants_in_r²SCAN_GPa": {"C11": 335, "C12": 164, "C13": 95, "C14": 47, "C24": -47, "C33": 427, "C44": 114, "C56": 47, "C66": 86}, "band_gap_eV": {"r²SCAN": 4.39, "HSE06": 5.46, "PBEsol": 3.94}, "gap_under_pressure_meV_per_GPa": {"r²SCAN": -5.9, "HSE06": -9.1, "PBEsol": -7.3}}, "lowest_form": {"charge": -2, "net_spin_μB": 0, "structure_in_r²SCAN": {"point_group_within_0.1_Å": "1", "in_words": "One S has 2 Al at 2.15 to 2.19 Å and 4 La at 2.70 to 2.91 Å, and lies on a site of O, which in the perfect crystal has 6 neighbours at a mean 2.42 Å. One O has 2 Al at 1.92 to 1.97 Å, 1 O at 2.16 Å and 2 La at 2.20 to 2.22 Å, and lies 0.96 Å from a site of O, which in the perfect crystal has 6 neighbours at a mean 2.42 Å. One O lies between the sites, with 2 Al at 1.89 to 1.94 Å, 1 O at 2.16 Å and 2 La at 2.20 to 2.23 Å. The host's other largest moves are Al by 0.46 Å, O by 0.45 Å and O by 0.42 Å.", "nearest_atoms_Å": ["S -1.83 0.10 0.01", "O 0.89 -0.92 -0.64", "O 0.94 0.83 0.63", "Al -0.03 0.73 -0.99", "Al 2.06 -0.73 0.93", "Al -3.32 -0.95 1.23", "La 2.30 -0.92 -2.32", "La 2.31 2.44 0.00", "La -0.54 -2.51 -0.05", "La -0.44 0.78 2.37", "O 2.35 0.62 2.50", "O -0.41 2.58 -0.27", "La -3.16 2.44 -0.05", "La -3.13 -0.84 -2.29"]}, "Bader_charges_and_volumes_in_r²SCAN": "S -1.44 e and 18.5 Å³; O -1.47 e and 9.8 Å³; O -1.48 e and 9.7 Å³; the perfect host's Al +2.60 e and 3.0 Å³; the perfect host's La +2.14 e and 16.6 Å³; the perfect host's O -1.58 e and 11.6 Å³", "elastic_dipole_eV": {"r²SCAN": [33.7, 42.1, 47.1, 3.2, 0.7, -1.0], "HSE06": [33.0, 41.9, 48.5, 2.9, 0.8, -1.8], "PBEsol": [29.7, 38.3, 44.9, 2.0, -0.3, -2.3]}, "relaxation_volume_Å3": {"r²SCAN": 32.7, "HSE06": 32.8, "PBEsol": 30.7}, "relaxation_volume_with_the_Fermi_level_at_the_conduction_band_Å3": {"r²SCAN": 34.5, "HSE06": 35.7, "PBEsol": 33.1}}, "saddle": {"charge": -2, "net_spin_μB": 0, "structure_in_r²SCAN": {"point_group_within_0.1_Å": "1", "in_words": "One S lies between the sites, with 1 Al at 2.28 Å, 2 O at 2.42 Å, 2 La at 2.45 to 2.47 Å, 2 O at 2.64 Å and 2 Al at 2.65 Å. One O has 1 Al at 1.93 Å, 1 Al at 2.15 Å and 2 La at 2.21 to 2.25 Å, and lies 0.93 Å from a site of O, which in the perfect crystal has 6 neighbours at a mean 2.42 Å. The host's other largest moves are O by 0.69 Å, La by 0.55 Å, O by 0.52 Å and La by 0.49 Å.", "nearest_atoms_Å": ["O 0.14 -0.89 -0.80", "S -0.14 0.89 0.80", "Al 1.41 0.47 -1.31", "Al -1.25 -1.10 0.83", "La -1.25 -1.11 -2.51", "La 1.44 -2.66 -0.27", "O -1.83 0.25 2.41", "La -1.60 2.31 -0.58", "La 1.81 0.31 2.20", "O 1.80 2.21 -0.42", "O 0.20 3.12 2.17", "Al -1.22 1.99 2.96"]}, "Bader_charges_and_volumes_in_r²SCAN": "S -1.23 e and 17.6 Å³; O -1.46 e and 10.4 Å³", "elastic_dipole_eV": {"r²SCAN": [35.4, 38.8, 46.4, 0.9, -0.7, 4.0], "HSE06": [33.9, 39.1, 47.7, 0.6, -0.3, 5.4], "PBEsol": [30.8, 35.9, 44.6, 0.5, 0.0, 5.7]}, "relaxation_volume_Å3": {"r²SCAN": 32.0, "HSE06": 32.1, "PBEsol": 30.3}, "relaxation_volume_with_the_Fermi_level_at_the_conduction_band_Å3": {"r²SCAN": 33.9, "HSE06": 35.0, "PBEsol": 32.6}}, "hop": {"largest_moves_between_its_ends": "S by (-1.3, 0.7, 2.0) Å, O by (0.1, 2.0, 1.4) Å and O by (-1.6, -1.4, 1.2) Å", "barrier_eV": {"r²SCAN": 2.2, "HSE06": 2.2, "PBEsol": 1.88}, "migration_dipole_eV": {"r²SCAN": [-2.5, 0.8, -0.7, 0.9, -0.7, 4.0], "HSE06": [-3.6, 1.6, -0.8, 0.6, -0.3, 5.4], "PBEsol": [-3.1, 1.9, -0.4, 0.5, 0.0, 5.7]}, "migration_volume_Å3": {"r²SCAN": -0.6, "HSE06": -0.7, "PBEsol": -0.4}, "slopes_of_the_barrier": {"meV_per_%_of_biaxial_strain": {"(0 0 1)": {"r²SCAN": 14, "HSE06": 16, "PBEsol": 11}}, "meV_per_%_of_strain_under_uniaxial_stress": {"[1 0 0]": {"r²SCAN": 35, "HSE06": 47, "PBEsol": 50}, "[1 1 0]": {"r²SCAN": -70, "HSE06": -93, "PBEsol": -110}, "[0 1 0]": {"r²SCAN": 45, "HSE06": 56, "PBEsol": 64}}}, "classical_rates_with_an_assumed_prefactor_of_1e13_per_s": {"at_400_°C": {"log10_of_hops_per_s": {"r²SCAN": -3.5, "HSE06": -3.5, "PBEsol": -1.1}, "factor_at_1_GPa_of_pressure": {"r²SCAN": 1.1, "HSE06": 1.1, "PBEsol": 1.0}, "range_of_the_methods_in_decades": 2.4}}}, "agreement_of_the_methods": "Each of the defect's volumes and slopes has 3 methods. Of the 9 that aren't close to zero, they agree on every sign, and their range is a median 30% of the largest size.", "series_in_r²SCAN": {"hydrostatic_pressure": {"volume_change_%": [-1.5, 0.0, 1.5], "pressure_GPa": [3.11, 0.0, -2.89], "lowest_form": {"mean_distance_from_S_to_its_2_nearest_Al_Å": [2.155, 2.172, 2.189]}, "saddle": {"mean_distance_from_S_to_its_1_nearest_Al_Å": [2.286, 2.28, 2.265]}, "barrier_eV": [2.193, 2.204, 2.217]}, "biaxial_strain_on_(0 0 1)": {"strain_%": [-2.0, -1.0, 0.0, 1.0, 2.0], "stress_GPa": [-9.87, -4.75, 0.0, 4.41, 8.51], "volume_change_per_unit_strain": 1.56, "lowest_form": {"mean_distance_from_S_to_its_2_nearest_Al_Å": [2.14, 2.153, 2.172, 2.192, 2.214]}, "saddle": {"mean_distance_from_S_to_its_1_nearest_Al_Å": [null, null, 2.28, 2.289, 2.28]}, "barrier_eV": [null, null, 2.204, 2.221, 2.244]}, "uniaxial_stress_along_[1 0 0]_unless_another_is_named": {"strain_%": [-1.0, 0.0, 1.0], "stress_GPa": [-2.92, 0.0, 3.09], "volume_change_per_unit_strain": 0.35, "lowest_form": {"direction": ["[1 0 0]", null, "[0 1 0]"], "mean_distance_from_S_to_its_2_nearest_Al_Å": [2.16, 2.172, 2.167]}, "saddle": {"direction": ["[0 1 0]", null, "[1 1 0]"], "mean_distance_from_S_to_its_1_nearest_Al_Å": [2.248, 2.28, 2.291]}, "barrier_eV": [2.246, 2.204, 2.203]}}, "run_times": ["r²SCAN relaxation and search for lower states of the perfect supercell, in the DFT code (160 atoms): 339 s on 8 vCPUs (AMD EPYC).", "r²SCAN relaxation and search for lower states, in the DFT code (161 atoms): 259 s on 8 vCPUs (AMD EPYC 9755).", "r²SCAN relaxations and searches for lower states under strain of the perfect supercell, in the DFT code, 5 runs (160 atoms): 477 to 950 s each on 8 vCPUs (AMD EPYC).", "r²SCAN relaxations and searches for lower states under strain, in the DFT code (161 atoms): 2,592 s on 8 vCPUs (AMD EPYC 9755).", "r²SCAN saddle search and search for lower states, in the DFT code (161 atoms): 1,525 s on 8 vCPUs (AMD EPYC 9755).", "r²SCAN saddle searches and searches for lower states under strain, in the DFT code (161 atoms): 5,590 s on 8 vCPUs (AMD EPYC 9755).", "HSE06 relaxation and search for lower states of the perfect supercell, in the DFT code (160 atoms): 37 s on one H200.", "HSE06 relaxation and search for lower states, in the DFT code (161 atoms): 45 s on one H100.", "HSE06 saddle search and search for lower states, in the DFT code (161 atoms): 37 s on one H100.", "PBEsol relaxation and search for lower states of the perfect supercell, in the DFT code (160 atoms): 165 s on 8 vCPUs (AMD EPYC).", "PBEsol relaxation and search for lower states, in the DFT code (161 atoms): 187 s on 8 vCPUs (AMD EPYC 9755).", "PBEsol saddle search and search for lower states, in the DFT code (161 atoms): 214 s on 8 vCPUs (AMD EPYC 9755)."]}